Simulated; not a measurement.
{"formula": "Ti4Sn2N", "space_group": "Pbam", "property": "electric field gradients and quadrupole couplings", "method": {"name": "r²SCAN", "program": "dft", "known_error": "In our tests on 74 crystals, 83 quadrupole couplings of various elements lay typically 10% from the measured ones, and within 25% four times in five, though small ones can be far off."}, "notes": ["The gradients are for atoms at rest. Vzz is the tensor's principal value of largest size. A coupling is the size of eQVzz/h, for the isotope's tabulated quadrupole moment Q (Stone, IAEA, INDC(NDS)-0833, 2021). A site's number counts its element's sites in the structure's order.", "Spin–orbit coupling is left out, which can move the gradients at and beside Sn. In our tests it moved some heavy elements' by next to nothing, and Bi's in Bi₂Se₃ by over half."], "caution": "Some of these results are doubtful; see the notes after them.", "values": {"sites": {"Ti1": {"Vzz_1e21_V_per_m2": 2.43, "asymmetry": 0.01, "isotope": "49Ti", "quadrupole_coupling_size_MHz": 14.5, "highest_NQR_line_MHz": 3.11}, "Ti2": {"Vzz_1e21_V_per_m2": 3.67, "asymmetry": 0.61, "isotope": "49Ti", "quadrupole_coupling_size_MHz": 21.9, "highest_NQR_line_MHz": 4.51}, "Sn": {"Vzz_1e21_V_per_m2": -18.1, "asymmetry": 0.5}, "N": {"Vzz_1e21_V_per_m2": -1.05, "asymmetry": 0.32, "Vzz_axis": "towards a neighbouring Ti", "isotope": "14N", "quadrupole_coupling_size_MHz": 0.517, "highest_NQR_line_MHz": 0.429}}}, "structure": {"cell": {"a": 7.284, "b": 10.162, "c": 3.156}, "sites": [["Ti", "4g", 0.1635, 0.0701, 0], ["Ti", "4h", 0.1288, 0.8202, 0.5], ["Sn", "4g", 0.0577, 0.3604, 0], ["N", "2b", 0, 0, 0.5]], "relaxed_in": "r²SCAN", "starting_structure": "a calculated one from the Alexandria database"}, "ground_state": {"method": "r²SCAN", "program": "dft", "energy_above_hull_meV_per_atom": 69, "magnetic_order": "none"}, "notes_on_the_results": {"notes": ["By Löwdin's projections, N's p orbital along the axis of Vzz holds 1.43 electrons, and the two across it 1.41 each on average. These counts move charge from anions to cations, so they compare only between sites with like neighbours, and to about 0.03 electron. In our tests an imbalance of under 0.2 electron followed the gradient poorly.", "At Ti1, Ti2 and Sn, a coarser mesh of k-points may change the gradient by up to a quarter, or by 0.04 × 10²¹ V/m² where it is small."]}, "run_times": {"this_property": ["r²SCAN single point with electric field gradients, 2 runs (14 atoms): 17 s (400 k-points) and 29 s (800 k-points) on 16 vCPUs (Intel Xeon).", "r²SCAN single point (14 atoms, 400 k-points): 8 s on 16 vCPUs (AMD EPYC).", "Together these used 14 vCPU-minutes."]}}